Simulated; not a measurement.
{"series": "Core levels after a step on bare Mo(110): CoCp(CO)₂ loses one CO after another, the first as it arrives from the gas", "what_changes": "the number of ligands already lost", "about": "These values are gathered from the members' own records, and the series may have further members that aren't given here. A pair of members is compared in the methods that have both. The methods disagree on it if two put it in opposite orders, each by more than any stated margin, and it's otherwise too close to tell if one is within that margin. Signs are counted likewise. A percentage is null where the mean size is within the margin. Agreement between methods doesn't show that they're right.", "quantities": [{"quantity": "Co 2p3/2 binding energy from the Fermi level, in eV", "methods_and_checks": ["Plane-wave PAW DFT in VASP 6.6.1, as the difference of total energies with and without a core hole, corrected on a surface for the hole's periodic images. Each functional takes the same structure, which r²SCAN+rVV10 in our DFT code relaxed, mostly from a learned potential's proposal. Each element's binding energies are tied to one measured line, so the functionals' agreement on their size shows little, and it's their changes between members that test them. The runs have a frozen core, and on our test molecules r²SCAN's 2p shifts of Al, Si, P and S were on average 6 to 7% larger than all-electron PySCF's, by up to 0.6 eV, and some metals' were off by as large a share or more. A small shift whose initial- and final-state parts nearly cancel can be off by a larger one. A member with unlike atoms of an element gives the sort that its note names. Unless the quantity names an element, that atom can be of another element from one member to the next, as the one that binds comes first. Outside metals each face has its own zero, its vacuum level, so a change of binding energy between faces includes that of their potentials, and spectra wouldn't show it as it stands. Members can differ in their site and coverage, and their own records have the known errors."], "members": [{"member": "0", "note": "2p3/2 of Co in C6H5CoO, bonded to 6 C, and to 2 Mo of the surface; its sort is unchecked against measurements", "r²SCAN": 778.83, "RPBE": 778.87, "PBEsol": 778.89}, {"member": "1", "note": "2p3/2 of Co in C5H5Co, bonded to 5 C, and to 4 Mo of the surface; its sort is unchecked against measurements", "r²SCAN": 778.59, "RPBE": 778.63, "PBEsol": 778.67}], "agreement": {"margin": 0.1, "all methods": {"on_each_member's_sign": {"agree": 2, "disagree": 0}, "on_each_pair's_order": {"agree": 1, "disagree": 0}}, "RPBE against r²SCAN": {"on_each_member's_sign": {"agree": 2, "disagree": 0}, "on_each_pair's_order": {"agree": 1, "disagree": 0}, "mean_difference": 0.04, "mean_absolute_difference_as_percent_of_the_mean_size": 0.0, "mean_absolute_difference_in_changes_between_members_as_percent_of_their_mean_size": 0.0}, "PBEsol against r²SCAN": {"on_each_member's_sign": {"agree": 2, "disagree": 0}, "on_each_pair's_order": {"agree": 1, "disagree": 0}, "mean_difference": 0.07, "mean_absolute_difference_as_percent_of_the_mean_size": 0.0, "mean_absolute_difference_in_changes_between_members_as_percent_of_their_mean_size": 8.3}}}, {"quantity": "O 1s binding energy from the Fermi level, in eV", "methods_and_checks": ["Plane-wave PAW DFT in VASP 6.6.1, as the difference of total energies with and without a core hole, corrected on a surface for the hole's periodic images. Each functional takes the same structure, which r²SCAN+rVV10 in our DFT code relaxed, mostly from a learned potential's proposal. Each element's binding energies are tied to one measured line, so the functionals' agreement on their size shows little, and it's their changes between members that test them. The runs have a frozen core, and on our test molecules r²SCAN's 2p shifts of Al, Si, P and S were on average 6 to 7% larger than all-electron PySCF's, by up to 0.6 eV, and some metals' were off by as large a share or more. A small shift whose initial- and final-state parts nearly cancel can be off by a larger one. A member with unlike atoms of an element gives the sort that its note names. Unless the quantity names an element, that atom can be of another element from one member to the next, as the one that binds comes first. Outside metals each face has its own zero, its vacuum level, so a change of binding energy between faces includes that of their potentials, and spectra wouldn't show it as it stands. Members can differ in their site and coverage, and their own records have the known errors."], "members": [{"member": "0", "note": "1s of O in C6H5CoO, bonded to C, and to 2 Mo of the surface; its sort is unchecked against measurements", "r²SCAN": 531.16, "RPBE": 531.21, "PBEsol": 531.39}, {"member": "1", "note": "1s of O in CO, bonded to C, and to 2 Mo of the surface; its sort is unchecked against measurements", "r²SCAN": 531.61, "RPBE": 531.62, "PBEsol": 531.79}], "agreement": {"margin": 0.1, "all methods": {"on_each_member's_sign": {"agree": 2, "disagree": 0}, "on_each_pair's_order": {"agree": 1, "disagree": 0}}, "RPBE against r²SCAN": {"on_each_member's_sign": {"agree": 2, "disagree": 0}, "on_each_pair's_order": {"agree": 1, "disagree": 0}, "mean_difference": 0.03, "mean_absolute_difference_as_percent_of_the_mean_size": 0.0, "mean_absolute_difference_in_changes_between_members_as_percent_of_their_mean_size": 8.9}, "PBEsol against r²SCAN": {"on_each_member's_sign": {"agree": 2, "disagree": 0}, "on_each_pair's_order": {"agree": 1, "disagree": 0}, "mean_difference": 0.205, "mean_absolute_difference_as_percent_of_the_mean_size": 0.0, "mean_absolute_difference_in_changes_between_members_as_percent_of_their_mean_size": 11.1}}}, {"quantity": "C 1s binding energy from the Fermi level, in eV", "methods_and_checks": ["Plane-wave PAW DFT in VASP 6.6.1, as the difference of total energies with and without a core hole, corrected on a surface for the hole's periodic images. Each functional takes the same structure, which r²SCAN+rVV10 in our DFT code relaxed, mostly from a learned potential's proposal. Each element's binding energies are tied to one measured line, so the functionals' agreement on their size shows little, and it's their changes between members that test them. The runs have a frozen core, and on our test molecules r²SCAN's 2p shifts of Al, Si, P and S were on average 6 to 7% larger than all-electron PySCF's, by up to 0.6 eV, and some metals' were off by as large a share or more. A small shift whose initial- and final-state parts nearly cancel can be off by a larger one. A member with unlike atoms of an element gives the sort that its note names. Unless the quantity names an element, that atom can be of another element from one member to the next, as the one that binds comes first. Outside metals each face has its own zero, its vacuum level, so a change of binding energy between faces includes that of their potentials, and spectra wouldn't show it as it stands. Members can differ in their site and coverage, and their own records have the known errors."], "members": [{"member": "0", "note": "1s of C in C6H5CoO, bonded to O and Co, and to 3 Mo of the surface; its sort is unchecked against measurements", "r²SCAN": 284.4, "RPBE": 284.48, "PBEsol": 284.69}, {"member": "1", "note": "1s of C in CO, bonded to O, and to 3 Mo of the surface; its sort is unchecked against measurements", "r²SCAN": 284.51, "RPBE": 284.54, "PBEsol": 284.77}], "agreement": {"margin": 0.1, "all methods": {"on_each_member's_sign": {"agree": 2, "disagree": 0}, "on_each_pair's_order": {"agree": 0, "disagree": 0, "too_close_to_tell": 1}}, "RPBE against r²SCAN": {"on_each_member's_sign": {"agree": 2, "disagree": 0}, "on_each_pair's_order": {"agree": 0, "disagree": 0, "too_close_to_tell": 1}, "mean_difference": 0.055, "mean_absolute_difference_as_percent_of_the_mean_size": 0.0, "mean_absolute_difference_in_changes_between_members_as_percent_of_their_mean_size": 45.5}, "PBEsol against r²SCAN": {"on_each_member's_sign": {"agree": 2, "disagree": 0}, "on_each_pair's_order": {"agree": 0, "disagree": 0, "too_close_to_tell": 1}, "mean_difference": 0.275, "mean_absolute_difference_as_percent_of_the_mean_size": 0.1, "mean_absolute_difference_in_changes_between_members_as_percent_of_their_mean_size": 27.3}}}, {"quantity": "shift from the substrate's own line, of a surface atom that the species has changed, in eV", "methods_and_checks": ["Plane-wave PAW DFT in VASP 6.6.1, as the difference of total energies with and without a core hole, corrected on a surface for the hole's periodic images. Each functional takes the same structure, which r²SCAN+rVV10 in our DFT code relaxed, mostly from a learned potential's proposal. Each element's binding energies are tied to one measured line, so the functionals' agreement on their size shows little, and it's their changes between members that test them. The runs have a frozen core, and on our test molecules r²SCAN's 2p shifts of Al, Si, P and S were on average 6 to 7% larger than all-electron PySCF's, by up to 0.6 eV, and some metals' were off by as large a share or more. A small shift whose initial- and final-state parts nearly cancel can be off by a larger one. A member with unlike atoms of an element gives the sort that its note names. Unless the quantity names an element, that atom can be of another element from one member to the next, as the one that binds comes first. Outside metals each face has its own zero, its vacuum level, so a change of binding energy between faces includes that of their potentials, and spectra wouldn't show it as it stands. Members can differ in their site and coverage, and their own records have the known errors."], "members": [{"member": "0", "note": "3d5/2 of surface Mo bonded to 10 Mo, and to C and O of the species; its sort is unchecked against measurements", "r²SCAN": -0.04, "RPBE": -0.06, "PBEsol": -0.05}, {"member": "1", "note": "3d5/2 of surface Mo bonded to 10 Mo, and to C of the species; its sort is unchecked against measurements", "r²SCAN": -0.17, "RPBE": -0.18, "PBEsol": -0.19}], "agreement": {"margin": 0.1, "all methods": {"on_each_member's_sign": {"agree": 1, "disagree": 0, "too_close_to_tell": 1}, "on_each_pair's_order": {"agree": 1, "disagree": 0}}, "RPBE against r²SCAN": {"on_each_member's_sign": {"agree": 1, "disagree": 0, "too_close_to_tell": 1}, "on_each_pair's_order": {"agree": 1, "disagree": 0}, "mean_difference": -0.015, "mean_absolute_difference_as_percent_of_the_mean_size": 14.3, "mean_absolute_difference_in_changes_between_members_as_percent_of_their_mean_size": 7.7}, "PBEsol against r²SCAN": {"on_each_member's_sign": {"agree": 1, "disagree": 0, "too_close_to_tell": 1}, "on_each_pair's_order": {"agree": 1, "disagree": 0}, "mean_difference": -0.015, "mean_absolute_difference_as_percent_of_the_mean_size": 14.3, "mean_absolute_difference_in_changes_between_members_as_percent_of_their_mean_size": 7.7}}}]}